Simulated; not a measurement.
{"formula": "C7H14Cl2N4O2Zn", "space_group": "P-1", "property": "effective masses", "method": {"name": "r²SCAN+rVV10 without spin–orbit coupling or phonons, as the bare bands' conductivity masses, averaged over each edge's carriers at 300 K", "program": "The DFT code and BoltzTraP2 26.3.1"}, "notes": ["A carrier's mass is the harmonic mean over directions.", "The distance to the next band is the least at one k-point, among the states within 0.1 eV of the edge.", "A density-of-states mass gives the effective density of states at 300 K, and can lie under the conductivity mass where a band isn't parabolic.", "Coordinates of k are in the reciprocal axes of the conventional cell.", "The remaining notes are on the crystal's structure and ground state.", "In a crystal of molecules, the gap in r²SCAN+rVV10 was typically 35 to 45% narrower than by G₀W₀ in our tests."], "caution": "Some of these results are doubtful; see the notes after them.", "structure": {"cell": {"a": 7.525, "b": 7.642, "c": 10.451, "alpha": 90.04, "beta": 90.79, "gamma": 90.58}, "sites": [["Zn", "2i", 0.2272, 0.1885, 0.3946], ["C", "2i", 0.1873, 0.3035, 0.8577], ["C", "2i", 0.2291, 0.1811, 0.9684], ["C", "2i", 0.3241, 0.2714, 0.6454], ["C", "2i", 0.3404, 0.7909, 0.7271], ["C", "2i", 0.3655, 0.7268, 0.5941], ["C", "2i", 0.4656, 0.7724, 0.0562], ["C", "2i", 0.4948, 0.6446, 0.1651], ["O", "2i", 0.3909, 0.2299, 0.0311], ["O", "2i", 0.478, 0.3068, 0.5846], ["N", "2i", 0.1888, 0.2101, 0.5807], ["N", "2i", 0.23, 0.6487, 0.5347], ["N", "2i", 0.3368, 0.3111, 0.7703], ["N", "2i", 0.4788, 0.2436, 0.456], ["H", "2i", 0.0661, 0.2617, 0.8083], ["H", "2i", 0.078, 0.1805, 0.6311], ["H", "2i", 0.1167, 0.6257, 0.584], ["H", "2i", 0.1259, 0.1877, 0.0405], ["H", "2i", 0.166, 0.4356, 0.895], ["H", "2i", 0.2352, 0.608, 0.4427], ["H", "2i", 0.2378, 0.0457, 0.9335], ["H", "2i", 0.2549, 0.9056, 0.7236], ["H", "2i", 0.2714, 0.6908, 0.7825], ["H", "2i", 0.3457, 0.7351, 0.0022], ["H", "2i", 0.3855, 0.6517, 0.2313], ["H", "2i", 0.4483, 0.9049, 0.0944], ["H", "2i", 0.4666, 0.8246, 0.7736], ["H", "2i", 0.5009, 0.5107, 0.1283], ["Cl", "2i", 0.1129, 0.4151, 0.2813], ["Cl", "2i", 0.1791, 0.9466, 0.2834]], "relaxed_in": "r²SCAN+rVV10", "starting_structure": "a measured one from the Crystallography Open Database"}, "values": {"electron_mass_mₑ": 11, "electron_masses_by_direction_mₑ": {"along c": 6.6, "at 6° from a": 12, "at 5° from the normal to the ac plane": 28}, "electron_density_of_states_mass_mₑ": 8.9, "effective_density_of_conduction_states_at_300_K_per_cm3": 6.7e+20, "conduction_bottom_at": "zone-boundary point k = (−0.5, 0.5, 0.5)", "distance_to_the_next_conduction_band_eV": 0.0, "hole_mass_mₑ": 33, "hole_masses_by_direction_mₑ": {"at 15° from the normal to the bc plane": 24, "at 12° from [011]": 38, "at 23° from [01−1]": 41}, "hole_density_of_states_mass_mₑ": 13, "effective_density_of_valence_states_at_300_K_per_cm3": 1.2e+21, "valence_top_at": "zone-boundary point k = (0, 0.5, 0)", "distance_to_the_next_valence_band_eV": 0.07}, "ground_state": {"method": "r²SCAN+rVV10", "program": "dft", "energy_above_hull_meV_per_atom": 228, "magnetic_order": "none"}, "notes_on_the_results": {"notes": ["HSE06 puts the valence top at Γ, so the holes' masses may differ from these.", "The remaining notes are on the crystal's structure and ground state.", "Its volume ends 5% smaller than in the measured structure from which it began. The calculation leaves out thermal and zero-point expansion."], "on_the_method": {"known_error": "We have no test on crystals of molecules or on bands as narrow as its electrons' and holes', whose masses depend strongly on the functional, and whose real carriers often hop as small polarons."}}, "run_times": {"this_property": ["r²SCAN+rVV10 single point with band energies, 5 runs (60 atoms, 18 k-points): from 19 s (bands at 55 k-points) to 52 s (bands at 320 k-points) on 16 vCPUs (AMD EPYC), summing to 3.1 min.", "BoltzTraP2, band interpolation and Boltzmann transport (60 atoms, 7 bands, 364 irreducible k-points): 5 s on 4 vCPUs (AMD EPYC).", "Together these used 49 vCPU-minutes."]}}